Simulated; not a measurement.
{"formula": "GeTe", "space_group": "Fm-3m", "property": "relaxed structure and ground state", "method": {"name": "PBE+D3", "program": "dft", "in_general": "The crystal is relaxed with density functional theory in a plane-wave PAW code, using PBE+D3, with spin. That is PBE, a GGA functional, with the D3(BJ) correction for dispersion forces. DFT starts from a learned potential's guess (PET-MAD or PET-OMat) where that lies near the starting structure, and from the starting structure too where the guess goes far. A few collinear magnetic orders are tried wherever a moment survives, and the relaxation keeps the starting symmetry unless such an order lowers it. All this is at 0 K, for perfectly ordered crystals, without zero-point energy, spin–orbit coupling or a Hubbard U.", "caveats": ["Spin–orbit coupling, which is left out, may narrow or close this gap. In our tests on 257 tellurides, pooled over methods from PBE and r²SCAN to hybrids and G₀W₀, it took 0.2 eV off the gap in the median, and up to 0.6.", "At room temperature the crystal is rhombohedral, so a measurement may be of that form and not of this one."]}, "values": {"volume_Å3_per_atom": 25.99, "density_g_per_cm3": 6.4, "formation_energy_eV_per_atom": -0.1, "band_gap_eV": 0.22, "least_direct_gap_eV": 0.22, "magnetic_order": "none"}, "structure": {"cell": {"a": 5.924}, "sites": [["Ge", "4a", 0, 0, 0], ["Te", "4b", 0.5, 0.5, 0.5]], "relaxed_in": "PBE+D3", "starting_structure": "a calculated one from the Materials Project", "before_relaxation": {"space_group": "Fm-3m", "cell": {"a": 6.009}, "sites": [["Ge", "4a", 0, 0, 0], ["Te", "4b", 0.5, 0.5, 0.5]]}}, "notes_on_the_results": {"notes": ["Relaxed GeTe: space group Fm-3m, 2 atoms in the primitive cell, 25.99 Å³ per atom, 6.40 g/cm³", "Neighbours: Ge has 6 Te at 2.96 Å [GeTe₆ octahedron]. Te has 6 Ge at 2.96 Å.", "Formation energy: −0.100 eV per atom, from Ge (space group Fd-3m) and trigonal Te (space group P3_121).", "Magnetism: no moments survive from a start with parallel spins.", "Band gap (PBE+D3): 0.22 eV, direct, at L. Spin–orbit coupling, which is left out, may narrow or close this gap. In our tests on 257 tellurides, pooled over methods from PBE and r²SCAN to hybrids and G₀W₀, it took 0.2 eV off the gap in the median, and up to 0.6."]}, "run_times": {"this_calculation": ["PBE+D3 single point, 2 runs (2 atoms): 2 s (9×9×9 k-mesh) and 3 s (6×6×6 k-mesh, spin-polarised) on 4 vCPUs (Intel Xeon).", "PBE+D3 relaxation (2 atoms, 7×7×7 k-mesh, 5 steps): 6 s on 4 vCPUs (Intel Xeon).", "PBE+D3 single point with band energies, 4 runs (2 atoms, 432 k-points): from 1 s (bands at 34 k-points) to 2 s (bands at 97 k-points) on 4 vCPUs (AMD EPYC), summing to 5 s.", "s-dftd3, D3 dispersion energies at several volumes (2 atoms): 1 s on 4 vCPUs (Intel Xeon).", "Together these used 68 vCPU-seconds."]}}